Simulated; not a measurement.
{"formula": "LaPS4", "space_group": "I4_1/acd", "property": "point defect", "of": {"defect": "Ni on La's site", "site": ["La", "8b", 0, 0.25, 0.125]}, "method": {"name": "r²SCAN+rVV10 supercell at one k-point, searched from several starting structures in PBEsol, corrected for its size, and set against HSE06's band edges", "program": "VASP 6.6.1, with our DFT code for the band edges and the permittivity, and pydefect 0.10.1 for the correction", "known_error": "Twenty-nine levels of Ti to Cu, nearly all in tetrahedral semiconductors, were 0.2 eV from measured ones on average, but both in gaps of over 3.5 eV were 0.8 too high; formation energies were 0.5 eV off for Schottky and Frenkel pairs, nearly all in halides, and a like calculation of neutral oxygen vacancies was 0.8 eV off."}, "notes": ["Charges from +3 to −3 were calculated, in a supercell of 48 atoms whose images lie 11.0 Å apart. There, at one mean-value k-point, away from Γ, VASP relaxed 35 defect structures with PBEsol, and then, with r²SCAN+rVV10, the best at each charge that the defect held. A relaxation stops, often at its first step in the second functional, once it is predicted to gain under 4 meV more in the first or 8 meV in the second, and that gain is counted. One that runs out of steps may have up to 50 meV left. The size correction (after Kumagai and Oba) uses a static permittivity of 9.0 to 10.7 by axis. Of two sites it is on the one that is lowest at a charge of −1, by 0.66 eV in PBEsol. Its other charges were started only there, and on another site its levels may differ.", "The remaining notes are on the crystal's structure and ground state.", "The gap in r²SCAN+rVV10 is typically 20 to 30% too narrow, by our tests."], "caution": "Some of these results are doubtful; see the notes after them.", "values": {"stable_charges": null, "transition_levels": null, "formation_energy_with_fermi_level_at_valence_band_top_eV": null, "formation_energy_with_fermi_level_in_mid_gap_eV": null}, "structure": {"origin_choice": 2, "cell": {"a": 11.003, "c": 19.516}, "sites": [["La", "8a", 0, 0.25, 0.375], ["La", "8b", 0, 0.25, 0.125], ["P", "16e", 0.0363, 0, 0.25], ["S", "32g", 0.0703, 0.0017, 0.8356], ["S", "32g", 0.095, 0.112, 0.0018]], "relaxed_in": "r²SCAN+rVV10", "starting_structure": "a calculated one from the Materials Project"}, "ground_state": {"method": "r²SCAN+rVV10", "program": "our DFT code", "energy_above_hull_meV_per_atom": 0, "magnetic_order": "none"}, "notes_on_the_results": {"notes": ["The band edges are HSE06's, by our DFT code, 3.5 eV apart. Aligned by the mean electrostatic potential, HSE06's valence-band top lies 0.39 eV below r²SCAN+rVV10's, and its conduction-band bottom 0.28 eV above r²SCAN+rVV10's, whose gap is 2.86 eV with the supercell's settings. Unless it is said below, a deep level stays put while those edges move, so its depth changes by that edge's shift.", "The defect's levels aren't settled, since at a charge of −3 a run didn't finish or didn't settle.", "The study goes on without counting those runs of the defect, so none of the numbers below is settled. As the Fermi level rises through the gap, the defect's charge goes from +2 to 0, then −1, then −2. (+2/0) lies 0.53 eV above the valence-band top and 3.00 eV below the conduction-band bottom. It takes more than one electron at once (negative U), and there the charge +1 lies 0.20 eV higher. (0/−1) lies 1.40 eV above the valence-band top and 2.14 eV below the conduction-band bottom. (−1/−2) lies 2.53 eV above the valence-band top and 1.00 eV below the conduction-band bottom.", "At a charge of −1, with two unpaired electrons and 80% of the atoms' spin on one Ni, it has 4 S at 2.40 Å, where La had 8 S at 2.98 to 3.03 Å (of which 4 S are now 3.19 to 4.02 Å away), and lies 1.1 Å off the site. At a charge of −2, with one unpaired electron and 85% of the atoms' spin on one Ni, it has 4 S at 2.24 to 2.40 Å, where La had 8 S at 2.98 to 3.03 Å (of which 4 S are now 3.73 to 4.34 Å away), and lies 1.5 Å off the site. At a charge of 0, with one unpaired electron and 64% of the atoms' spin on one Ni, it has 4 S at 2.20 to 2.25 Å, where La had 8 S at 2.98 to 3.03 Å (of which 4 S are now 4.02 to 4.35 Å away), and lies 1.7 Å off the site. At a charge of +2, with one unpaired electron and 75% of the atoms' spin on one Ni, it has 5 S at 2.26 to 2.42 Å, where La had 8 S at 2.98 to 3.03 Å (of which 3 S are now 3.44 to 4.38 Å away), and lies 1.2 Å off the site, and 2 S atoms have moved 0.9 to 1.1 Å towards the defect's site.", "Formation energy, not settled: 1.71 eV with the Fermi level in mid-gap (1.01 eV at the valence-band top and −1.06 eV at the conduction-band bottom), under the conditions of growth that favour the defect most, with chemical potentials, counted from the elements at 0 K, of −1.36 eV for Ni and −7.20 eV for La, in equilibrium with solid NiS₂ from the Materials Project, solid P₂S₇ from the Materials Project and solid NiPS₃ from the Materials Project. Where the energy is below zero, the defect would form until it had moved the Fermi level.", "At a charge of 0 the defect can capture an electron from the conduction-band bottom, which frees 2.14 eV. Its luminescence isn't settled, since its levels aren't, so these numbers are only for information. The atoms then rearrange, by 15.9 amu^½ Å in mass-weighted distance, and give 0.61 eV to phonons, so the emission peaks at 1.53 eV. Of that relaxation, 0.16 eV is the correction for the cell's size, mostly for the ions' polarisation beyond it. The motion and its forces are only those within the cell. An atom moves by 1.5 Å or more, so that distance is too long if a like site lies nearer. By the forces that set off that motion, the phonons' mean energy is 36 meV, and so the Huang–Rhys factor is 17. That makes the band 0.35 eV wide at half its height in the cold, and 0.45 eV at 300 K. The two states' parabolas cross 0.97 eV up, which is the classical barrier to capture without light. Any error in HSE06's gap passes into these energies.", "At a charge of −3 at least one starting structure didn't settle, or rearranged the whole cell, and is left out. Where Ni has a partly filled d or f shell, its levels are less sure, since r²SCAN misplaces such a shell. Much of the conduction-band bottom lies on La, whose 4f levels r²SCAN+rVV10 misplaces, so the defect's levels are less sure than usual.", "Places off the site weren't searched at a charge of −1, and so small an ion may lie lower at one. Only the nearest neighbours are listed, so longer bonds may be left out.", "The remaining notes are on the crystal's structure and ground state.", "Learned potentials relaxed some other structures of this formula and put them higher, and DFT didn't calculate them, so one may still be lower."]}, "run_times": {"this_property": ["Our DFT code, r²SCAN single point (48 atoms, 2×2×2 k-mesh): 24 s on 4 vCPUs (AMD EPYC).", "Our DFT code, r²SCAN single point (48 atoms, 32 k-points): 17 s on 16 vCPUs (AMD EPYC).", "Our DFT code, r²SCAN single point with band energies, 4 runs (48 atoms): from 15 s (2×2×2 k-mesh, bands at 11 k-points) to 32 s (2×2×2 k-mesh, bands at 32 k-points) on 16 vCPUs (AMD EPYC), summing to 81 s.", "Our DFT code, HSE06 single point with band energies (48 atoms, 9 k-points, bands at 2 k-points): 6.1 min on 32 vCPUs (AMD EPYC).", "Our DFT code, r²SCAN DFPT Γ-point phonons, permittivity and Born charges with their ground state (48 atoms, 16 k-points, further k-points of its own for the field's response): 2.8 min on 16 vCPUs (AMD EPYC).", "pydefect, finite-size charge corrections, 53 runs: 2 to 4 s each on 4 vCPUs, summing to 1.9 min.", "Its runs, timed or not, include those on the perfect crystal, and any on an element, but not those behind its hull of competing phases."]}}